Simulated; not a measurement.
{"series": "Wet etching by H₃PO₄, with 4 further water molecules: Si–NH₂, with NH₂ or OH on the centre", "what_changes": "the number of OH groups on the centre", "about": "These values are gathered from the members' own records, and the series may have further members that aren't given here. A pair of members is compared in the methods that have both. The methods disagree on it if two put it in opposite orders, each by more than any stated margin, and it's otherwise too close to tell if one is within that margin. Signs are counted likewise. A percentage is null where the mean size is within the margin. Agreement between methods doesn't show that they're right.", "quantities": [{"quantity": "the free-energy barrier at 25 °C, in kJ/mol, as the largest rise from the separate reactants, their complex or an intermediate", "methods_and_checks": ["Each cluster is a free molecule, whose name gives the bond that breaks after a dash, or as atoms 1 and 2 of its SMILES, and one step's rate isn't a film's etch rate. The functionals' values are def2-TZVPD single points by PySCF 2.15.1, in SMD water unless another continuum is named, on B3LYP-D4's structures, which a learned potential proposed, and with B3LYP-D4's vibrations. Any CCSD(T) is Psi4 1.11's DLPNO, with MP2's correction to the basis limit and ωB97M-V's solvation. The separate reactants are the cluster alone, and the etchant with its waters, each at 1 mol/L but for water, which is pure. Every method's barrier is along the path whose top is the lowest found by ωB97M-V, though it may start from a minimum beside that path, and every method's highest free energy is on that same path, which needn't be the lowest by the other methods. These calculations missed their check against measurements. ωB97M-V's barriers are 13 kJ/mol (17%) off on average for molecules in water, and order 49 of 53 clearly different pairs rightly, but its differences are about as far off as the measured ones are large. Against films' etch rates it's 27 kJ/mol (30%) off for Si, Ge and their compounds, and 44 (54%) too low for metals' oxides. It orders only 24 of 35 clear pairs of films rightly, and wrongly makes nitride faster than silica in dilute HF, and Ge slower than Si in H₂O₂."], "members": [{"member": "Si(NH₂)₃–NH₂", "note": "Associative.", "ωB97M-V": 49.6, "PBE0-D3(BJ)": 52.6, "r²SCAN-D4": 50.5, "LC-ωPBE-D3(BJ)": 56.7, "ωB97M-V in C-PCM": 56.8}, {"member": "Si(OH)₃–NH₂", "note": "Associative.", "ωB97M-V": 21.3, "PBE0-D3(BJ)": 23.6, "r²SCAN-D4": 21.5, "LC-ωPBE-D3(BJ)": 27.4, "ωB97M-V in C-PCM": 12.5}], "agreement": {"margin": 4.0, "all methods": {"on_each_member's_sign": {"agree": 2, "disagree": 0}, "on_each_pair's_order": {"agree": 1, "disagree": 0}}, "PBE0-D3(BJ) against ωB97M-V": {"on_each_member's_sign": {"agree": 2, "disagree": 0}, "on_each_pair's_order": {"agree": 1, "disagree": 0}, "mean_difference": 2.65, "mean_absolute_difference_as_percent_of_the_mean_size": 7.5, "mean_absolute_difference_in_changes_between_members_as_percent_of_their_mean_size": 2.5}, "r²SCAN-D4 against ωB97M-V": {"on_each_member's_sign": {"agree": 2, "disagree": 0}, "on_each_pair's_order": {"agree": 1, "disagree": 0}, "mean_difference": 0.55, "mean_absolute_difference_as_percent_of_the_mean_size": 1.6, "mean_absolute_difference_in_changes_between_members_as_percent_of_their_mean_size": 2.5}, "LC-ωPBE-D3(BJ) against ωB97M-V": {"on_each_member's_sign": {"agree": 2, "disagree": 0}, "on_each_pair's_order": {"agree": 1, "disagree": 0}, "mean_difference": 6.6, "mean_absolute_difference_as_percent_of_the_mean_size": 18.6, "mean_absolute_difference_in_changes_between_members_as_percent_of_their_mean_size": 3.5}, "ωB97M-V in C-PCM against ωB97M-V": {"on_each_member's_sign": {"agree": 2, "disagree": 0}, "on_each_pair's_order": {"agree": 1, "disagree": 0}, "mean_difference": -0.8, "mean_absolute_difference_as_percent_of_the_mean_size": 22.6, "mean_absolute_difference_in_changes_between_members_as_percent_of_their_mean_size": 56.5}}}, {"quantity": "the path's highest free energy above the separate reactants at 25 °C, in kJ/mol", "methods_and_checks": ["Each cluster is a free molecule, whose name gives the bond that breaks after a dash, or as atoms 1 and 2 of its SMILES, and one step's rate isn't a film's etch rate. The functionals' values are def2-TZVPD single points by PySCF 2.15.1, in SMD water unless another continuum is named, on B3LYP-D4's structures, which a learned potential proposed, and with B3LYP-D4's vibrations. Any CCSD(T) is Psi4 1.11's DLPNO, with MP2's correction to the basis limit and ωB97M-V's solvation. The separate reactants are the cluster alone, and the etchant with its waters, each at 1 mol/L but for water, which is pure. Every method's barrier is along the path whose top is the lowest found by ωB97M-V, though it may start from a minimum beside that path, and every method's highest free energy is on that same path, which needn't be the lowest by the other methods. These calculations missed their check against measurements. ωB97M-V's barriers are 13 kJ/mol (17%) off on average for molecules in water, and order 49 of 53 clearly different pairs rightly, but its differences are about as far off as the measured ones are large. Against films' etch rates it's 27 kJ/mol (30%) off for Si, Ge and their compounds, and 44 (54%) too low for metals' oxides. It orders only 24 of 35 clear pairs of films rightly, and wrongly makes nitride faster than silica in dilute HF, and Ge slower than Si in H₂O₂."], "members": [{"member": "Si(NH₂)₃–NH₂", "PBE0-D3(BJ)": 1.9, "r²SCAN-D4": 1.1, "LC-ωPBE-D3(BJ)": 2.2, "ωB97M-V in C-PCM": 26.8}, {"member": "Si(OH)₃–NH₂", "ωB97M-V": 3.0, "PBE0-D3(BJ)": -3.2, "r²SCAN-D4": -8.0, "LC-ωPBE-D3(BJ)": 2.0, "ωB97M-V in C-PCM": 1.6}]}, {"quantity": "the free energy of the whole reaction with the neutral reagent, between separate molecules with no explicit water at 25 °C, in kJ/mol", "methods_and_checks": ["Each cluster is a free molecule, whose name gives the bond that breaks after a dash, or as atoms 1 and 2 of its SMILES, and one step's rate isn't a film's etch rate. The functionals' values are def2-TZVPD single points by PySCF 2.15.1, in SMD water unless another continuum is named, on B3LYP-D4's structures, which a learned potential proposed, and with B3LYP-D4's vibrations. Any CCSD(T) is Psi4 1.11's DLPNO, with MP2's correction to the basis limit and ωB97M-V's solvation. The separate reactants are the cluster alone, and the etchant with its waters, each at 1 mol/L but for water, which is pure.", "Against eight measured equilibria, ωB97M-V's net reactions are 28 kJ/mol (109%) too favourable for the four in which HF replaces a borate's OH, and 6 (47%) off on average for the rest."], "members": [{"member": "Si(NH₂)₃–NH₂", "note": "The form of N[Si](N)(N)OP(=O)(O)O that is used has NH₃(Si) and O(P) in place of the named form's NH₂(Si) and OH(P), since none was found that is clearly lower by ωB97M-V.", "ωB97M-V": -85.9, "PBE0-D3(BJ)": -88.6, "r²SCAN-D4": -91.3, "LC-ωPBE-D3(BJ)": -91.4, "CCSD(T)": -85.3, "ωB97M-V in C-PCM": -76.3}, {"member": "Si(OH)₃–NH₂", "ωB97M-V": -37.0, "PBE0-D3(BJ)": -35.3, "r²SCAN-D4": -38.9, "LC-ωPBE-D3(BJ)": -35.6, "CCSD(T)": -39.1, "ωB97M-V in C-PCM": -44.4}], "agreement": {"margin": 4.0, "all methods": {"on_each_member's_sign": {"agree": 2, "disagree": 0}, "on_each_pair's_order": {"agree": 1, "disagree": 0}}, "PBE0-D3(BJ) against ωB97M-V": {"on_each_member's_sign": {"agree": 2, "disagree": 0}, "on_each_pair's_order": {"agree": 1, "disagree": 0}, "mean_difference": -0.5, "mean_absolute_difference_as_percent_of_the_mean_size": 3.6, "mean_absolute_difference_in_changes_between_members_as_percent_of_their_mean_size": 9.0}, "r²SCAN-D4 against ωB97M-V": {"on_each_member's_sign": {"agree": 2, "disagree": 0}, "on_each_pair's_order": {"agree": 1, "disagree": 0}, "mean_difference": -3.65, "mean_absolute_difference_as_percent_of_the_mean_size": 5.9, "mean_absolute_difference_in_changes_between_members_as_percent_of_their_mean_size": 7.2}, "LC-ωPBE-D3(BJ) against ωB97M-V": {"on_each_member's_sign": {"agree": 2, "disagree": 0}, "on_each_pair's_order": {"agree": 1, "disagree": 0}, "mean_difference": -2.05, "mean_absolute_difference_as_percent_of_the_mean_size": 5.6, "mean_absolute_difference_in_changes_between_members_as_percent_of_their_mean_size": 14.1}, "CCSD(T) against ωB97M-V": {"on_each_member's_sign": {"agree": 2, "disagree": 0}, "on_each_pair's_order": {"agree": 1, "disagree": 0}, "mean_difference": -0.75, "mean_absolute_difference_as_percent_of_the_mean_size": 2.2, "mean_absolute_difference_in_changes_between_members_as_percent_of_their_mean_size": 5.5}, "ωB97M-V in C-PCM against ωB97M-V": {"on_each_member's_sign": {"agree": 2, "disagree": 0}, "on_each_pair's_order": {"agree": 1, "disagree": 0}, "mean_difference": 1.1, "mean_absolute_difference_as_percent_of_the_mean_size": 13.8, "mean_absolute_difference_in_changes_between_members_as_percent_of_their_mean_size": 34.8}}}]}